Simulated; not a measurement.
{"formula": "Tl", "space_group": "P6_3/mmc", "property": "sound speeds, the Debye temperature, and rough estimates of the thermal conductivity", "method": {"name": "Christoffel's equation for sound, starting from the crystal as relaxed in SCAN", "program": "VASP 6.6.1", "run_in": "SCAN", "by_quantity": ["Debye temperature, longitudinal speed of sound, transverse speed of sound: SCAN, from the elastic constants"], "in_general": "The elastic constants, from strained cells in the ground state's own method, give the speeds and the Debye temperature. Cahill's model gives the conductivity of a glass, and Slack's formula a rough one for the crystal, with no scattering calculated and the anharmonicity guessed from Poisson's ratio. In our test on 51 measured crystals, with r²SCAN's elastic constants, Slack's was typically off by a factor of 2.6, either way. The ground state's own program gives the stresses. Our own scripts fit the elastic constants to them, and apply the published formulas."}, "values": {"longitudinal_sound_speed_of_a_polycrystal_in_km/s": 1.87, "shear_sound_speed_of_a_polycrystal_in_km/s": 0.66, "Debye_mean_of_the_sound_speeds_in_km/s": 0.72, "highest_sound_speed_in_any_direction_in_km/s": 2.16, "lowest_sound_speed_in_any_direction_in_km/s": 0.45, "acoustic_impedance_of_a_polycrystal_in_MRayl": 21.4, "Debye_temperature_from_the_elastic_constants_in_K": 69, "least_lattice_thermal_conductivity_at_300_K_by_Cahill's_model_in_W/(m_K)": 0.18, "lattice_thermal_conductivity_at_300_K_by_Slack's_formula_in_W/(m_K)": null}, "structure": {"cell": {"a": 3.519, "c": 5.514}, "sites": [["Tl", "2c", "1/3", "2/3", 0.25]], "relaxed_in": "SCAN", "starting_structure": "a measured one from the Crystallography Open Database"}, "notes_on_the_results": {"notes": ["Sound, from the elastic constants by VASP's SCAN: in a polycrystal 1.87 km/s lengthwise and 0.66 in shear, from a bulk modulus of 33.3 GPa, a shear modulus of 5.1 GPa and a density of 11.48 g/cm³. Its acoustic impedance is 21.4 MRayl.", "The three waves' speeds in km/s are 1.78, 0.80 and 0.45 along a; 2.16, 0.80 and 0.80 along c. Over all directions they range from 0.45 to 2.16.", "Debye temperature: 69 K, from a mean speed of 0.72 km/s, which is over the single crystal's directions and weights the slowest waves most.", "Cahill's model gives 0.18 W/(m K) at 300 K for the conductivity that its lattice would have as a glass, which is roughly the least that it could have.", "In SCAN it is a metal, whose electrons carry and scatter heat, so Slack's estimate is left out."]}, "run_times": {"this_calculation": ["The learned potential PET-OMat, finite-difference Hessian to precondition DFT's relaxation, 4 runs (2 atoms): 1 to 8 s each on 4 vCPUs (AMD EPYC), summing to 18 s.", "VASP, SCAN relaxation in a fixed cell for the elastic constants, 2 runs (2 atoms, 7,935 k-points, 1 step): 78 s to 2.0 min each on 16 vCPUs (AMD EPYC).", "VASP, SCAN relaxation in a fixed cell for the elastic constants, 2 runs (2 atoms, 7,935 k-points): 16 min (3 steps) and 16 min (4 steps) on 32 vCPUs.", "Together these used 18 vCPU-hours."]}}